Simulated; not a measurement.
{"formula": "Hf4Co", "space_group": "I4/m", "property": "plasma frequency and Fermi velocity", "method": {"name": "r²SCAN", "program": "The DFT code and BoltzTraP2 26.3.1", "known_error": "In our tests on 28 metals, its plasma frequencies missed the measured ones by 13% in the median and were mostly too high, most of all in the magnets Fe and FeSn, at 1.7 and 2.6 times the measured."}, "notes": ["BoltzTraP2 interpolated the bands from 1580 irreducible k-points. The sums over the Fermi surface are at 300 K, without spin–orbit coupling, averaged over magnetic domains. The plasma frequency is Drude's, unscreened. All electrons are taken to have one mean free path λ, which isn't calculated. Correlations that make electrons heavier are left out.", "These are the figures of the magnetic order that is given, and can change much with that order.", "The remaining notes are on the crystal's structure and ground state.", "r²SCAN puts the magnetic metals Cr, Fe and Co too low in energy beside many of their compounds, so one that has been made can seem unstable, most of all where that element is among its competing phases.", "r²SCAN can give a metal moments that are too large, or that the real one lacks, and can choose the wrong order."], "caution": "The crystal's structure or ground state is in some doubt; see the notes after the results.", "structure": {"cell": {"a": 7.852, "c": 3.208}, "sites": [["Hf", "8h", 0.2273, 0.4179, 0], ["Co", "2a", 0, 0, 0]], "relaxed_in": "r²SCAN", "starting_structure": "a calculated one from the Alexandria database"}, "values": {"plasma_frequency_eV": 3.33, "rms_fermi_velocity_1e5_m_per_s": 2.92, "resistivity_times_mean_free_path_1e-16_ohm_m2": 14.0, "lowest_plasma_frequency_eV": 3.0, "highest_plasma_frequency_eV": 3.91, "resistivity_times_mean_free_path_along_best_axis_1e-16_ohm_m2": 10.4, "resistivity_times_mean_free_path_along_worst_axis_1e-16_ohm_m2": 17.0, "spin_polarisation_of_current_percent": 8}, "ground_state": {"method": "r²SCAN", "program": "dft", "energy_above_hull_meV_per_atom": 71, "magnetic_order": "ferromagnetic"}, "notes_on_the_results": {"notes": ["The plasma frequency is 3.00 eV in the ab plane and 3.91 along c, with a root mean square of 3.33.", "The resistivity times λ is 17.0 × 10⁻¹⁶ Ω m² in the ab plane and 10.4 along c, with a harmonic mean of 14.0.", "The mean plasma frequency is 2.45 eV for the majority spin and 2.26 eV for the minority spin, which add in squares. In these sums the two spins have 0.56 and 0.43 states per eV and atom, with root-mean-square velocities of 2.86 and 3.00 × 10⁵ m/s. With one relaxation time, the current's spin polarisation is 8%, in favour of the majority spin.", "The remaining notes are on the crystal's structure and ground state.", "A distortion to a lower symmetry strains the crystal by up to 2.5% and shifts atoms by up to 0.10 Å, which is averaged out in the structure that is given."]}, "run_times": {"this_property": ["r²SCAN single point with band energies, 6 runs (5 atoms, 864 k-points, spin-polarised): from 20 s (bands at 221 k-points) to 50 s (bands at 320 k-points) on 16 vCPUs, summing to 3.3 min.", "BoltzTraP2, band interpolation and Boltzmann transport, 3 runs (5 atoms, 11 bands): from 4 s (221 irreducible k-points) to 11 s (1,580 irreducible k-points) on 4 vCPUs (AMD EPYC), summing to 20 s.", "Together these used 54 vCPU-minutes."]}}